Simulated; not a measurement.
{"formula": "CoFeRhS4", "space_group": "P4_122", "property": "magnetic moments under pressure", "method": {"name": "r²SCAN, from cells of slightly less and more volume with the shape and atoms relaxed, at 0 K", "program": "dft", "known_error": "In our tests of r²SCAN on three strongly magnetic metals, the net moment's fall with pressure was within 12% of the measured one in two of them, but three times too small in YFe₂, and in 29 crystals whose d ln m/d ln V was 1 or more, another meta-GGA found no magnetic order in half, and typically differed by a factor of two in the rest."}, "notes": ["The remaining notes are on the crystal's structure and ground state.", "r²SCAN can give a metal moments that are too large, or that the real one lacks, and can choose the wrong order."], "caution": "The crystal's structure or ground state is in some doubt; see the notes after the results.", "structure": {"cell": {"a": 6.972, "c": 9.785}, "sites": [["Co", "4c", 0.2575, 0.2575, 0.375], ["Fe", "4a", 0, 0.242, 0], ["Rh", "4b", 0.5, 0.2454, 0], ["S", "8d", 0.0065, 0.2539, 0.7525], ["S", "8d", 0.2537, 0.4798, -0.0076]], "relaxed_in": "r²SCAN", "starting_structure": "a calculated one from the Open Quantum Materials Database"}, "values": {"log_moment_slope_with_log_volume": 0.91, "hydrostatic_bulk_modulus_GPa": 86.2}, "ground_state": {"method": "r²SCAN", "program": "dft", "energy_above_hull_meV_per_atom": 30, "magnetic_order": "ferrimagnetic"}, "notes_on_the_results": {"notes": ["With 2% less and more volume (steps of 0.02 in ln V), and the shape and atoms relaxed, in the same magnetic order, the pressure changes by +1.77 and −1.68 GPa, which is a bulk modulus of 86.2 GPa. Each 1% of volume changes a by 0.34% and c by 0.33%.", "The integral of the spin density's size, which is 0.92 μB per atom, changes by −1.93% when squeezed and by +1.70% when stretched, so d ln m/d ln V is 0.91. The net moment changes by −0.004 and +0.001 μB per formula unit.", "The remaining notes are on the crystal's structure and ground state.", "The ground state's bands, in r²SCAN, touch or overlap only slightly, and that functional can close a real gap."]}, "run_times": {"this_property": ["r²SCAN relaxation in a fixed cell, 5 runs (28 atoms, 245 k-points, spin-polarised): from 69 s (1 step) to 9.4 min (3 steps) on 16 vCPUs (Intel Xeon), summing to 20 min."]}}